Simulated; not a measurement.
{"formula": "KAg2SbS4", "space_group": "I-42m", "property": "the gap in a hybrid whose share of exact exchange follows the crystal's screening", "method": {"name": "a dielectric-dependent hybrid, starting from the crystal as relaxed in r²SCAN+rVV10", "program": "dft", "run_in": "DD-r²SCANH with spin–orbit coupling", "in_general": "DD-r²SCANH is r²SCAN with a share 1/ε∞ of exact exchange at every range. Elements beyond Ni bring spin–orbit coupling, except beside some lanthanides. Zero-point motion, narrowing wide gaps by up to 1 eV, is omitted. Allowing for both, over 39 solids (Riemelmoser et al., 2026, Nat. Commun. 17, 8323) its mean error was 0.1 eV for gaps under 4.5 eV and 0.4 above. HSE06 rivals it only below 2 eV. The DFT code gives the permittivity and the levels, and our own scripts find the band edges among them.", "caveats": ["This hybrid has no fitted number, but its authors chose r²SCAN as its base by agreement with measured band gaps, and this crystal may have been among those compared."]}, "structure": {"cell": {"a": 6.865, "c": 8.349}, "sites": [["K", "2a", 0, 0, 0], ["Ag", "4d", 0, 0.5, 0.25], ["Sb", "2b", 0, 0, 0.5], ["S", "8i", 0.1996, 0.1996, 0.3409]], "relaxed_in": "r²SCAN+rVV10", "starting_structure": "a measured one from the Crystallography Open Database"}, "values": {"band_gap_by_DD-r²SCANH_in_eV": 1.64, "excess_of_the_least_direct_gap_over_the_band_gap_by_DD-r²SCANH_in_eV": 0.75, "electronic_permittivity_by_r²SCAN": 6.06}, "notes_on_the_results": {"notes": ["The DFT code calculated the crystal as relaxed in r²SCAN+rVV10, with no atom moved, in the dielectric-dependent hybrid DD-r²SCANH, which here is r²SCAN with 16.5% exact exchange at every range.", "That share is the inverse of the electronic permittivity, which by perturbation theory in r²SCAN is 6.06, the mean of the principal values 5.24, 6.48 and 6.48.", "Band gap in DD-r²SCANH, with spin–orbit coupling: 1.64 eV, indirect, from the zone-boundary point k = (0, 0, 1) to Γ. The least direct gap is 2.39 eV, at the zone-boundary point k = (0, 0, 1). Without the coupling the band gap is the same. Here k is in the reciprocal axes of the conventional cell."]}, "run_times": {"this_calculation": ["r²SCAN DFPT permittivity and Born charges with their ground state (8 atoms, 5×5×5 k-mesh, 5×5×5 k-mesh for the density and further k-points of its own for the field's response): 24 s on 16 vCPUs (AMD EPYC).", "r²SCAN-based global hybrid single point (8 atoms, 5×5×5 k-mesh): 86 s on 16 vCPUs (Intel Xeon).", "r²SCAN-based global hybrid single point with band energies (8 atoms, 5×5×5 k-mesh, bands at 2 k-points): 39 s on 16 vCPUs (AMD EPYC).", "r²SCAN+SOC single point with band energies (8 atoms, 75 k-points, with a search for the band edges over many further k-points): 12 s on 16 vCPUs (AMD EPYC).", "r²SCAN-based global hybrid+SOC single point with band energies (8 atoms, 5×5×5 k-mesh, bands at 1 k-point): 2.9 min on 32 vCPUs (Intel Xeon).", "Together these used 2.3 vCPU-hours."]}}